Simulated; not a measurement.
{"formula": "C16H8S3", "space_group": "Pmn2_1", "property": "refractive index and optical absorption", "method": {"name": "r²SCAN+rVV10 by independent particles, moved to HSE06's gap, without excitons, local fields, phonons or spin–orbit coupling", "program": "dft", "known_error": "In our tests on three crystals of molecules or rare-gas atoms the refractive index was 6 to 9% too high, partly because their relaxed cells are denser than the measured ones."}, "notes": ["Local fields, which are strong in a molecule or a molecular ion, would lower the index most along its bonds, and can halve the birefringence.", "The onsets rest on HSE06's gap, which is too narrow in such crystals, and leave out excitons, which lower a real edge and so take back much of that error, or reverse it. In our two tests, that gap lay 0.3 and 0.4 eV above the measured edge of absorption.", "Coordinates of k are in the reciprocal axes of the conventional cell.", "The remaining notes are on the crystal's structure and ground state.", "In a crystal of molecules, the gap in r²SCAN+rVV10 was typically 35 to 45% narrower than by G₀W₀ in our tests."], "values": {"refractive_index_at_long_wavelengths": 2.11, "electronic_permittivity": 4.46, "refractive_index_at_589_nm": 2.27, "refractive_index_at_589_nm_by_polarisation": {"along a": 2.72, "along b": 2.21, "along c": 1.79}, "birefringence_at_long_wavelengths": 0.716, "birefringence_at_589_nm": 0.927, "abbe_number": 7.7, "onset_of_direct_absorption_at_1_per_μm_eV": 3.2, "onset_above_band_gap_eV": 0.35, "onset_of_direct_absorption_at_10_per_μm_eV": 3.24, "direct_absorption_at_589_nm_per_μm": 0, "efficiency_of_an_ideal_solar_cell_0.5_μm_thick_by_direct_absorption_percent": 2.4}, "structure": {"cell": {"a": 25.529, "b": 6.027, "c": 3.849}, "sites": [["C", "4b", 0.0283, 0.2242, 0], ["C", "4b", 0.0491, 0.0247, 0.1407], ["C", "4b", 0.0624, 0.3853, 0.8718], ["C", "4b", 0.1021, 0.98, 0.1508], ["C", "4b", 0.1157, 0.3412, 0.8817], ["C", "4b", 0.1363, 0.1394, 0.0157], ["C", "4b", 0.192, 0.1295, 0.9828], ["C", "4b", 0.2125, 0.3139, 0.8327], ["H", "4b", 0.0473, 0.5382, 0.7621], ["H", "4b", 0.1172, 0.8256, 0.2553], ["H", "4b", 0.2155, -0.0103, 0.0662], ["H", "4b", 0.2531, 0.349, 0.7739], ["S", "2a", 0, 0.8444, 0.2809], ["S", "4b", 0.1658, 0.5101, 0.7282]], "relaxed_in": "r²SCAN+rVV10", "starting_structure": "a measured one from the Crystallography Open Database"}, "ground_state": {"method": "r²SCAN+rVV10", "program": "dft", "energy_above_hull_meV_per_atom": 166, "magnetic_order": "none"}, "notes_on_the_results": {"notes": ["Every transition is moved up by 0.61 eV, which makes the least direct gap 3.20 eV, as in HSE06. The band gap in HSE06 is 2.85 eV, and without phonons nothing is absorbed between the two.", "The transition across r²SCAN+rVV10's least direct gap, at the zone-boundary point k = (0.5, 0, 0.5), is weak: its Kane energy 2|p|²/m is 0.40 eV, as a mean over polarisations (0.04 along a, 1.0 along b and 0.10 along c). Several states lie at each end, and the Kane energy is summed over those at one end. The first transition at that point whose mean Kane energy is 1 eV or more lies 0.63 eV higher. But absorption is strong just above that gap, so the transition across the least direct gap doesn't describe the edge.", "The polarisations' onsets lie close together: their spread, from where one reaches 1 per μm to where all do, is 0.02 eV.", "Up to 10 eV, the mean ε₂, smoothed by 0.1 eV, has peaks of 6.1 at 3.4 eV, 7.8 at 4.4 eV, 2.4 at 5.5 eV and 2.5 at 6.6 eV.", "Sunlight (AM1.5G) offers 2.7 mA/cm² above the band gap of 2.85 eV, of which a film 500 nm thick on a mirror, with no reflection at its front, absorbs 1.0 by direct transitions. With only the radiative loss of a perfect absorber with that gap, a film's efficiency would be 2.4%. With so indirect a gap a real film also absorbs with a phonon's help, as silicon does, and could be far more efficient."]}, "run_times": {"this_property": ["HSE06 single point with band energies (54 atoms, 24 k-points, bands at 6 k-points): 74 s on 32 vCPUs (Intel Xeon).", "r²SCAN+rVV10 single point with independent-particle optics (54 atoms, 32 k-points, 16-point k-mesh for the optics, 228 bands, k·p interpolation between the k-points): 75 s on 16 vCPUs (Intel Xeon).", "r²SCAN+rVV10 single point with independent-particle optics (54 atoms, 32 k-points, 1 k-point for the optics, 78 empty bands): 33 s on 16 vCPUs (Intel Xeon).", "Together these used 68 vCPU-minutes."]}}